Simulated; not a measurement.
{"formula": "Ni3Au3Te8", "space_group": "R-3m", "property": "Bader charges", "method": {"name": "r²SCAN+rVV10, with Bader's analysis of the density", "program": "our DFT code", "known_error": "In our tests on over 100 crystals, our DFT code's and VASP's mean charges of an element differed by 0.01 e in the median, and by about 0.3 e at most, in perchlorates, where our DFT code's match a calculation with all the electrons."}, "notes": ["Sites are numbered by element in the order of the structure's list, and are given only where an element's atoms differ by 0.05 e or more.", "A Bader charge is not an oxidation state: in a salt it's usually smaller, and in an alloy it also counts how the atoms share the space.", "Our own script averages the atoms' charges, and gives any maximum of the density on a bond between two like atoms of a non-metal or metalloid to those atoms.", "Electrons between the atoms, as in an electride, count as an atom's unless the density has a maximum there.", "The values leave out spin–orbit coupling."], "caution": "The crystal's structure or ground state is in some doubt; see the notes after the results.", "structure": {"cell": {"a": 7.761, "c": 19.86}, "sites": [["Ni", "9d", 0.5, 0, 0.5], ["Au", "3a", 0, 0, 0], ["Au", "6c", 0, 0, 0.3681], ["Te", "6c", 0, 0, 0.2343], ["Te", "18h", 0.1528, 0.8472, 0.0945]], "relaxed_in": "r²SCAN+rVV10", "starting_structure": "a calculated one from the Alexandria database"}, "values": {"mean_charges_e": {"Ni": 0.13, "Au": -0.32, "Te": 0.07}, "charges_of_unlike_sites_e": {"Au1": -0.27, "Au2": -0.34, "Te1": 0.01, "Te2": 0.09}, "mean_basin_volumes_Å3": {"Ni": 12.5, "Au": 26.4, "Te": 28.6}}, "ground_state": {"method": "r²SCAN+rVV10", "program": "our DFT code", "energy_above_hull_meV_per_atom": 75, "magnetic_order": "antiferromagnetic", "kind_of_order_is_decided_in_this_method": false}, "notes_on_the_results": {"notes": ["The remaining notes are on the crystal's structure and ground state.", "The magnetic order is undecided, since the lowest states are too close to rank with confidence. Only some starts reach its moments, and DFT often gives such a metal moments that the real one lacks, so this one's may not be real."]}, "run_times": {"this_property": ["Our DFT code, r²SCAN+rVV10 single point with Bader charges (28 atoms, 200 k-points, spin-polarised): 3.4 min on 16 vCPUs (Intel Xeon)."]}}